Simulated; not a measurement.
{"formula": "LiVO2(TeO3)", "space_group": "P2_12_12_1", "property": "point defect", "of": {"defect": "Mg on Li's site"}, "method": {"name": "r²SCAN supercell at one k-point, searched from several starting structures in PBEsol, corrected for its size, and set against HSE06's band edges", "program": "VASP 6.6.1, with our DFT code for the band edges and the permittivity, and pydefect 0.10.1 for the correction"}, "notes": ["Charges from +1 to −1 were calculated, in a supercell of 64 atoms whose images lie 9.8 Å apart. There, at one mean-value k-point, away from Γ, VASP relaxed ten defect structures with PBEsol, and then, with r²SCAN, the best at each charge that the defect held. A relaxation stops, often at its first step in the second functional, once it is predicted to gain under 4 meV more in the first or 8 meV in the second, and that gain is counted. One that runs out of steps may have up to 50 meV left. The size correction (after Kumagai and Oba) uses a static permittivity of 11 to 21 by axis.", "Only the nearest neighbours are listed, so longer bonds may be left out. In such a compound of V, HSE06's gap may be too wide as well as too narrow, and the levels' depths err with it. The edges' error also passes into the formation energies of charged states, and of those with a shallow or localised carrier.", "The remaining notes are on the crystal's structure and ground state.", "In a chromate or an alkali metal's vanadate, the gap in r²SCAN can be too wide, as four were by 15 to 23% in our tests."], "caution": "Some of these results are doubtful; see the notes after them.", "structure": {"cell": {"a": 5.132, "b": 8.331, "c": 9.577}, "sites": [["Li", "4a", 0.037, 0.1195, 0.0262], ["V", "4a", 0.0419, 0.4767, 0.1482], ["Te", "4a", 0.037, 0.1845, 0.6466], ["O", "4a", 0.1589, 0.508, 0.3094], ["O", "4a", 0.1647, 0.0238, 0.5312], ["O", "4a", 0.1843, 0.6758, 0.0811], ["O", "4a", 0.2156, 0.1006, 0.8077], ["O", "4a", 0.2124, 0.3244, 0.0897]], "relaxed_in": "r²SCAN", "starting_structure": "a calculated one from the Materials Project"}, "values": {"host_band_gap_eV": 4.02, "stable_charges": [1, 0], "transition_levels": [{"charges": "+1/0", "above_valence_band_eV": 2.75, "below_conduction_band_eV": 1.27}], "formation_energy_with_fermi_level_at_valence_band_top_eV": {"+1": -2.19, "0": 0.57}, "formation_energy_with_fermi_level_in_mid_gap_eV": -0.18, "growth_for_these_energies": {"favours_the_defect": "most", "chemical_potentials_from_elements_at_0_K_eV": {"Mg": -4.97, "Li": -3.11}, "in_equilibrium_with": ["solid LiV₂O₅ from the Materials Project", "solid Mg₂Te₃O₈ from the Materials Project", "solid VO(TeO₃) from the Materials Project"]}, "unpaired_electrons": {"+1": 0, "0": 1}, "capture_of_a_carrier": {"charge_before": 0, "captures": "hole", "zero_phonon_line_eV": 2.75, "relaxation_energy_eV": 1.05, "mean_phonon_energy_meV": 59, "huang_rhys_factor": 17.7, "classical_barrier_to_nonradiative_capture_eV": 0.69, "emission_peak_if_radiative_eV": 1.7, "emission_width_at_300_K_eV": 0.65}}, "ground_state": {"method": "r²SCAN", "program": "our DFT code", "energy_above_hull_meV_per_atom": 0, "magnetic_order": "none"}, "notes_on_the_results": {"notes": ["Aligned by the mean electrostatic potential, HSE06's valence-band top lies 0.52 eV below r²SCAN's, and its conduction-band bottom 0.55 eV above r²SCAN's, whose gap is 2.95 eV with the supercell's settings. These values leave out spin–orbit coupling, which hardly changes the ground state's gap. Unless it is said below, a deep level stays put while those edges move, so its depth changes by that edge's shift.", "At a charge of +1, it has 5 O at 1.97 to 2.11 Å, where Li had 5 O at 1.94 to 2.29 Å. At a charge of 0, with one unpaired electron and 84% of the atoms' spin on one V, it has 5 O at 1.98 to 2.27 Å, where Li had 5 O at 1.94 to 2.29 Å.", "At a charge of 0 the defect can capture a hole from the valence-band top, which frees 2.75 eV. The atoms then move, by 4.4 amu^½ Å in mass-weighted distance, and give 1.05 eV to phonons, so the emission peaks at 1.70 eV. Of that relaxation, 0.24 eV is the correction for the cell's size, mostly for the ions' polarisation beyond it. The motion and its forces are only those within the cell. By the forces that set off that motion, the phonons' mean energy is 59 meV, and so the Huang–Rhys factor is 18. That makes the band 0.59 eV wide at half its height in the cold, and 0.65 eV at 300 K. The two states' parabolas cross 0.69 eV up, which is the classical barrier to capture without light. Any error in HSE06's gap passes into these energies. Stiff modes rule the phonons' mean energy, so the Huang–Rhys factor is a lower bound. The hole is taken from its band's edge, though by this method it first traps itself in this crystal, by 0.71 eV, which would lower the zero-phonon line by as much. In our tests in GaN, this method's emission peaks were 0.15 to 0.9 eV too low.", "At a charge of −1 the extra electrons spread widely from each of the search's usual starting structures that settled in PBEsol, whose conduction band lies too low. A DX centre isn't ruled out.", "O₂ is taken as no richer than at 1000 K and 1 bar, and all else is at 0 K. With the Fermi level less than 2.19 eV above the valence-band top its energy is below zero, so it would form until it had pushed the Fermi level back.", "The remaining notes are on the crystal's structure and ground state.", "Learned potentials relaxed some other structures of this formula and put them higher, and DFT didn't calculate them, so one may still be lower."], "on_the_method": {"known_error": "Twenty donors' levels were 0.15 eV from measured ones on average, but the seven deeper than 0.1 eV were 0.4 off and the worst 1.4; formation energies were 0.5 eV off for Schottky and Frenkel pairs, nearly all in halides, and a like calculation of neutral oxygen vacancies was 0.8 eV off."}}, "run_times": {"this_property": ["Our DFT code, r²SCAN single point (32 atoms, 24 k-points): 14 s on 4 vCPUs (Intel Xeon).", "Our DFT code, HSE06 single point (32 atoms, 45 k-points): 3.2 min on 16 vCPUs (Intel Xeon).", "Our DFT code, r²SCAN single point with band energies (32 atoms, 54 k-points, bands at 4 k-points): 7 s on 16 vCPUs (AMD EPYC).", "Our DFT code, r²SCAN DFPT Γ-point phonons, permittivity and Born charges with their ground state (32 atoms, 24 k-points, further k-points of its own for the field's response): 2.3 min on 16 vCPUs (Intel Xeon).", "pydefect, finite-size charge corrections, 11 runs: 2 to 4 s each on 4 vCPUs (AMD EPYC), summing to 35 s.", "Its runs, timed or not, include those on the perfect crystal, and any on an element, but not those behind its hull of competing phases."]}}